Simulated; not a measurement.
{"formula": "Fe2AlO4", "space_group": "I-4m2", "property": "relaxed structure and formation energy", "method": {"name": "r²SCAN+U (U = 2.5 eV on Fe)", "program": "dft", "known_error": "On oxides and halides with a U in our tests, it missed measured formation enthalpies by 0.03 eV per atom and volumes by 1% on average. Its competing phases and elements may have used any of our builds. Put on one zero, their energies agreed within 0.13 meV per atom in nine of ten, but about one magnetic run in fifty ended in another state."}, "notes": ["A learned potential took the relaxation's first steps, and DFT finished it. No distortion of lower symmetry was looked for, except any that an order of spins or orbitals brings, so the crystal may be unstable against one.", "The hull is built from a list of measured and predicted phases of these elements, in the same method. Most of those were relaxed by a learned potential and then loosely by DFT, which in a few left the potential's cell as it was.", "The energies of the metals with a U, and of O₂, F₂ and Cl₂, each have a shift that is fitted to measured formation enthalpies.", "A label such as Al1 counts that element's sites, in the structure's order.", "The formation energy is relative to Fe's fitted energy, fcc Al and O₂'s fitted energy.", "Its gap is called direct or indirect in the zone of the magnetic cell, which is twice as large as the crystal's primitive cell and folds its bands.", "In our tests on oxides, the gap in r²SCAN with a U missed measured ones by 0.5 eV on average, and was about as often too wide as too narrow.", "r²SCAN+U can choose the wrong magnetic order, or give one to a crystal that really has none.", "With a U, an order of the d orbitals can distort a crystal far more than it really does."], "caution": "Some of these results are doubtful; see the notes after them.", "values": {"formation_energy_eV_per_atom": -2.192, "energy_above_hull_meV_per_atom": 63, "band_gap_eV": 0.14, "gap_is_direct": false, "least_direct_gap_eV": 0.17, "density_g_per_cm3": 4.72, "volume_Å3_per_atom": 10.19, "magnetic_order": "antiferromagnetic", "kind_of_order_is_decided_in_this_method": false, "net_moment_μB_per_formula_unit": 0.0, "dimensions_of_bonding": 3, "is_polar": false, "nearest_neighbours_Å": {"Al–O": 1.79, "Fe–O": 2.04}, "neighbours": {"Fe": "6 O at 2.04 to 2.11 Å [FeO₆ octahedron]", "Al1": "4 O at 1.80 Å [AlO₄ tetrahedron]", "Al2": "4 O at 1.79 Å [AlO₄ tetrahedron]", "O1": "1 Al at 1.80 Å and 3 Fe (1 at 2.04 and 2 at 2.11 Å)", "O2": "1 Al at 1.79 Å and 3 Fe (1 at 2.05 and 2 at 2.07 Å)"}, "shortest_distances_of_other_pairs_Å": {"Fe–Fe": 2.88, "Fe–Al": 3.41, "Al–Al": 3.59}, "lowest_mixture_of_other_formulas": [{"formula": "Fe3O4", "space_group": "Imma", "share_of_atoms": 0.5, "formation_energy_eV_per_atom": -1.65, "structure_is_from": "the Materials Project"}, {"formula": "FeAl2O4", "space_group": "I4_1/amd", "share_of_atoms": 0.5, "formation_energy_eV_per_atom": -2.86, "structure_is_from": "the Materials Project"}], "energy_above_that_mixture_meV_per_atom": 63}, "structure": {"cell": {"a": 5.88, "c": 8.252}, "sites": [["Fe", "8i", 0.2445, 0, 0.3742], ["Al", "2a", 0, 0, 0], ["Al", "2c", 0, 0.5, 0.25], ["O", "8i", 0.2482, 0, 0.1271], ["O", "8i", 0.2542, 0, 0.6231]], "relaxed_in": "r²SCAN+U (U = 2.5 eV on Fe)", "before_relaxation": {"source": "a calculated one from the Materials Project", "space_group": "Fd-3m", "origin_choice": 2, "cell": {"a": 8.374}, "sites": [["Fe", "16c", 0, 0, 0], ["Al", "8b", 0.375, 0.375, 0.375], ["O", "32e", 0.2505, 0.2505, 0.2505]]}}, "notes_on_the_results": {"notes": ["A like structure relaxes to a lower minimum, which may have another magnetic order, so the kind of order isn't decided.", "The crystal's structure is within 0.1 Å of space group Fd-3m.", "The crystal's relaxation began in space group Fd-3m with 14 atoms in the primitive cell, and didn't keep that symmetry.", "Through its 6 O, Fe shares edges with 6 Fe, and corners with 6 Al. Through its 4 O, each Al shares corners with 12 Fe.", "Another structure of this formula, one from the Materials Project in space group Imma, which starts out like the crystal and relaxes to a lower minimum, lies 6 meV per atom below the crystal. That structure has a formation energy of −2.198 eV per atom and 10.2 Å³ per atom, and is listed with 14 atoms in its primitive cell. On its own mesh of k-points, that structure's gap is 0.3 eV in r²SCAN+U (a full calculation may find another magnetic order, and a gap that differs by about 1 eV).", "Against the structure on which the magnetic orders were first compared, the lowest one's relaxation shifts atoms by up to 0.04 Å.", "Occupations of the d shells' natural orbitals, out of 1 for each spin, with U = 2.5 eV on Fe: Fe, majority 1.00 × 3, 0.99 × 2 and minority 0.53, 0.19, 0.16, 0.06, 0.05.", "The electrons with a U may settle in several states, and this is the lowest that a search found in this cell. The orbitals with a U have less symmetry than the starting structure, and the atoms were free to follow."]}, "run_times": {"relaxation_and_ground_state": ["r²SCAN+U single point, 3 runs (14 atoms): from 10 s (4×4×4 k-mesh, spin-polarised) to 15 s (75 k-points, spin-polarised) on 4 vCPUs (AMD EPYC), summing to 35 s.", "r²SCAN+U single point, 2 runs (spin-polarised, light settings): 20 s (14 atoms, 192 k-points) and 25 s (28 atoms, 96 k-points) on 16 vCPUs (AMD EPYC).", "r²SCAN+U search for the lowest filling of the orbitals, 4 runs (spin-polarised, light settings): from 44 s to 2.5 min (both of those: 14 atoms, 16 k-points) on 4 vCPUs (AMD EPYC), summing to 6.9 min.", "r²SCAN+U single point, 9 runs (spin-polarised): from 9 s (14 atoms, 75 k-points) to 56 s (28 atoms, 36 k-points, light settings) on 4 vCPUs (AMD EPYC), summing to 2.7 min.", "r²SCAN+U single point, 9 runs (spin-polarised): from 10 s (28 atoms, 96 k-points, light settings) to 68 s (28 atoms, 300 k-points) on 16 vCPUs (AMD EPYC), summing to 4.2 min.", "r²SCAN+U relaxation, 10 runs (spin-polarised): from 13 s (14 atoms, 7×7×7 k-mesh, 4 steps) to 4.0 min (28 atoms, 150 k-points, 12 steps) on 16 vCPUs (AMD EPYC), summing to 8.6 min.", "r²SCAN+U single point with band energies, 2 runs (28 atoms, 300 k-points, spin-polarised): 35 s (bands at 25 k-points) and 45 s (bands at 66 k-points) on 16 vCPUs (AMD EPYC).", "Together these used 4.7 vCPU-hours."]}}